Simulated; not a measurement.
{"formula": "Sc2MnZnC", "space_group": "P4/mmm", "property": "magnetocrystalline anisotropy and orbital moments", "method": {"name": "r²SCAN with spin–orbit coupling, in the projected form, by second variation, summed by tetrahedra", "program": "dft", "known_error": "On 20 ferromagnetic metals in our tests, given their measured structures and orders, it had the measured easy direction for 16 and the anisotropy constant within a factor of two for 10, but another order can reverse its sign. r²SCAN has no unique form for spins that can tilt. On 60 random magnets with small cells, in the DFT code but with smearing, older PAW data and coarser k-meshes, the spin–orbit part in its multicollinear form, which we trust less, differed from the projected form's by a median of 21%, and had the other sign for 6. In the projected form, second variation came within 10% of self-consistent runs for 56 of the 58 of those that had both."}, "notes": ["In the calculated order, spins are opposed in all of the Mn–Mn pairs at 3.90 Å and in none at 4.52 Å. The real crystal's pattern can be another.", "The anisotropy is for 0 K, and includes the dipolar energy. We haven't tested the orbital moments against measurements.", "The remaining notes are on the crystal's structure and ground state.", "r²SCAN can give a metal moments that are too large, or that the real one lacks, and can choose the wrong order."], "values": {"anisotropy_constant_MJ_per_m3": -0.49, "anisotropy_energy_meV_per_magnetic_atom": -0.24, "easy_plane_at_right_angles_to": "c", "direction_is_clear_of_the_k_point_error": true, "orbital_moments_μB": {"spins along c": {"Mn": 0.012}, "spins along a": {"Mn": 0.004}}}, "structure": {"cell": {"a": 4.517, "c": 3.896}, "sites": [["Sc", "2e", 0, 0.5, 0.5], ["Mn", "1a", 0, 0, 0], ["Zn", "1c", 0.5, 0.5, 0], ["C", "1b", 0, 0, 0.5]], "relaxed_in": "r²SCAN", "starting_structure": "a calculated one from the Open Quantum Materials Database"}, "ground_state": {"method": "r²SCAN", "program": "dft", "energy_above_hull_meV_per_atom": 0, "magnetic_order": "antiferromagnetic"}, "notes_on_the_results": {"notes": ["Spin–orbit coupling is added to the collinear state by second variation. In r²SCAN the spin moments within atomic spheres are Mn ±2.91, Zn ±0.08 μB.", "The spins lie in the plane at right angles to c. Along c they cost 0.241 meV per magnetic atom more, so K = −0.49 MJ/m³, to within about 0.01 from the k-points and how they are summed.", "In meV per magnetic atom, the energy along a less that along c is made of −0.210 from spin–orbit coupling in second variation with smearing, +0.009 from removing the smearing and −0.040 from the dipolar fields between the atoms (without a sample's shape). Half the change in each element's spin–orbit energy is Sc +0.017, Mn −0.181, Zn −0.045, C +0.002. That splits what two elements cause together equally between them, and would add up to the first part if second order were exact.", "Orbital moments are means over a site's atoms, projected on orthogonalised (Löwdin) atomic orbitals, in second variation, and positive where parallel to the atom's spin.", "The dipolar part is summed over the spin density of the run without spin–orbit coupling. It leaves out each atom's field on itself, taking an atom to be all the points that lie nearest to it. With touching spheres as the atoms, it would be −0.070 meV per magnetic atom, in place of −0.040.", "In its projected form, r²SCAN sees the spin density only along the direction that is being tested, so a tilt of the spins away from that direction has no exchange field.", "The finest k-mesh has 2,048 points. The directions' energies are summed on it by tetrahedra, which have no smearing but converge more slowly with the k-mesh. The density, the spin and orbital moments and the elements' shares have a Gaussian smearing of 0.1 eV. The PAW data and the cutoff, of 528 eV, are the defaults of the DFT code."]}, "run_times": {"this_property": ["r²SCAN single point (10 atoms, 256 k-points, spin-polarised): 16 s on 4 vCPUs (Intel Xeon).", "NumPy and SciPy, dipolar sum over the spin density: 4 s on 4 vCPUs (Intel Xeon).", "r²SCAN single point with force-theorem magnetic anisotropy, continued from the converged state (10 atoms, 256 k-points, 2,048-point k-mesh for the non-self-consistent bands, spin-polarised): 2.2 min on 4 vCPUs (Intel Xeon).", "Together these used 10 vCPU-minutes."]}}